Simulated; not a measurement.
{"subject": "Diffusion of one Ru adatom on Ag(111)", "series": ["Adatoms on Ag(111), in which the adatom changes", "Ru adatoms on metals' close-packed faces, in which the substrate's metal changes"], "substrate": "The cell has Ag₆₄ and one adatom, in 11.53 × 11.53 Å at 60°, and is 22.6 Å high. It was cut from the fcc crystal (a = 4.077 Å in r²SCAN+rVV10), with close-packed rows along x, and its lowest 32 atoms are held. The clean slab was relaxed in each semilocal method, also from one random shake, which found nothing lower by over 0.02 eV. No other reconstruction was tried, whatever the real face does.", "method": {"r²SCAN+rVV10": "Plane-wave PAW in the DFT code, with a cutoff of 450 eV (the middle of a smooth one), 3 × 3 k-points centred on Γ, Gaussian smearing of 0.15 eV extrapolated to zero, and a dipole correction. Spin is collinear, with a free moment. Each site and saddle is converged to 0.03 eV/Å on DFT's own forces, and each saddle's DFT curvature along its path is negative or nearly zero, unless a doubt says otherwise. Forces had an SCF tolerance of 1e-6 eV an atom, which is looser than the default. Each energy had the default, and the program's search for lower electronic states.", "PBEsol": "Converged in the same way at its own lattice constant (-0.6%), with a cutoff of 420 eV. Its points began at r²SCAN+rVV10's, and it had no search of its own for other sites or paths.", "RPBE": "Converged in the same way at its own lattice constant (+3.3%), with a cutoff of 420 eV. Its points began at r²SCAN+rVV10's, and it had no search of its own for other sites or paths.", "search": "The learned potential PET-MAD-S v1.6.0 and then PET-OMat-S v1.0.0, corrected to this case's 10 r²SCAN+rVV10 points, proposed the structures. From 6 unlike places it found 2 sites and traced 1 path between sites, and 4 exchanges with one surface atom, of which DFT followed the lowest if it came within about 0.6 eV of the hops. Every energy here is DFT's, but which sites a saddle joins, and the stability of each point in other directions, rest on that corrected potential. An exchange that DFT didn't follow can still end far below the adatom's lowest site.", "left_out": "The energies have no zero-point or thermal part, and no spin–orbit coupling. The cell is neutral, and the surface has no defects but those named."}, "known_errors": ["Against 87 measured barriers on flat faces, mostly of metals, r²SCAN+rVV10's median error is 26% (0.08 eV), more often too high than too low, which misses our mark of 20%. Between cases that share an adatom or a substrate and differ by over 0.1 eV, it has the right order in 169 of 186 pairs, with a mean error of 47% of the mean difference. The measurements have errors too, and those of different laboratories sometimes differ severalfold. On the 67 that all three have, the median errors are 25% in r²SCAN+rVV10, 26% in PBEsol and 19% in RPBE.", "Against 26 measured adsorption energies of metal atoms, nearly all on metals, r²SCAN+rVV10's median error is 26% (0.53 eV; always guessing the measured median gives 15%), and it binds too strongly in 21. That misses our mark of 10%.", "A harder search from other starts, begun on another potential, was made for 24 random cases of this sort. It changed none of 31 barriers by over 0.03 eV, and 2 more had a value in only one of the searches. Rearranged structures are only met by chance, and it met one over 0.1 eV below the usual search's lowest in 1 of those cases. In one its lowest site was 1.6 eV (20%) higher.", "In 15 random cases on flat metals, two more layers with a finer k-mesh and more vacuum changed barriers by a mean of 0.01 eV (2% of their mean size) and at most 0.03 eV, and adsorption energies by a mean of 0.04 eV (1% or less of their mean size) and at most 0.14 eV. In 1 case the larger cell gave no barrier. In one more the two cells' lowest sites were unlike structures, 2.8 eV apart.", "In 11 random cases on flat metals, a wider cell changed barriers by a mean of 0.01 eV (3% of their mean size) and at most 0.07 eV, and adsorption energies by a mean of 0.04 eV (1% of their mean size) and at most 0.11 eV. In one more the two cells' lowest sites were unlike structures, 1.1 eV apart."], "meanings": "An adsorption energy is from the clean slab and the free atom, and is negative where the atom binds. A barrier for hopping is the highest saddle on the lowest route that was found from the adatom's lowest site to a copy of it, less that site's energy. A structure counts as rearranged, and not as a site, if an atom of the slab has left its place, or if the adatom lies over 2 Å below where it would touch the slab from above (by covalent radii).", "energies_eV": {"barrier for hopping, in the easiest direction": {"r²SCAN+rVV10": 0.042, "PBEsol": 0.034, "RPBE": 0.017}, "adsorption energy": {"r²SCAN+rVV10": -2.679, "PBEsol": -3.047, "RPBE": -1.958}}, "agreement_between_methods": ["The barrier for hopping spans 0.025 eV among these 3 methods, or 81% of their mean size.", "The adsorption energy spans 1.089 eV among these 3 methods, or 43% of their mean size.", "They agree on the sign of each energy that more than one of them gives."], "rates_per_second": {"about": "At 25, 100, 250 and 400 °C, for crossing one copy of that saddle from the site that its barrier counts from, by transition-state theory with no tunnelling or recrossing. Every method takes r²SCAN+rVV10's prefactors, which treat the adatom alone, on a held slab, as a quantum harmonic oscillator. The prefactors haven't been checked against measurements, and an error of 0.1 eV in a barrier changes a rate 49-fold at 25 °C and 5.6-fold at 400 °C.", "hopping, in the easiest direction": {"prefactor": "1.7e12, 1.7e12, 1.7e12, 1.7e12 (from vibrations of 2.2, 2.2 and 4.1 THz at the site, and 2.9 and 4.2 THz across the saddle)", "note": "The barrier is under 3 kT from 25 °C in r²SCAN+rVV10, PBEsol and RPBE. The motion is then no longer by separate hops, and the rate is only a scale.", "r²SCAN+rVV10": "3.2e11, 4.5e11, 6.5e11, 8.0e11", "PBEsol": "4.4e11, 5.8e11, 7.8e11, 9.2e11", "RPBE": "8.5e11, 9.8e11, 1.1e12, 1.2e12", "fastest_over_slowest": "2.6, 2.2, 1.7, 1.5"}}, "routes_in_r²SCAN+rVV10": {"barrier for hopping, in the easiest direction": "Routes of this height span the whole plane. On the corrected potential one of them has 2 moves, of 1.7 and 1.7 Å, and advances by (-1.4, 2.5) Å."}, "sites_and_saddles_in_r²SCAN+rVV10": {"lowest site": {"place": "an fcc hollow (above no atom of the second layer)", "nearest_neighbours_A": "2 Ag at 2.67, 1 Ag at 2.68", "height_over_the_clean_slab's_outermost_atom_A": 1.99, "most_displaced_atom_of_the_slab": "Ag, by 0.09 Å", "adatom's_Bader_charge_e": 0.17, "adatom's_Hirshfeld_moment_muB": 2.87, "cell's_moment_muB": 2.91, "change_in_the_work_function_eV": -0.36, "atoms_around_the_adatom_A": "Ru 0.00 0.00 0.00; Ag 1.50 -0.86 -2.04; Ag -1.51 -0.86 -2.03; Ag 0.00 1.74 -2.03; Ag 0.00 -3.31 -1.96; Ag 2.87 1.66 -1.96; Ag -2.88 1.66 -1.96"}, "saddle of the hop": {"energy_over_the_lowest_site_eV": 0.042, "place": "0.2 Å from a bridge", "nearest_neighbours_A": "2 Ag at 2.62, 1 Ag at 2.89", "height_over_the_clean_slab's_outermost_atom_A": 1.97, "most_displaced_atom_of_the_slab": "Ag, by 0.17 Å", "adatom's_Bader_charge_e": 0.16, "adatom's_Hirshfeld_moment_muB": 2.82, "cell's_moment_muB": 2.86, "change_in_the_work_function_eV": -0.35, "adatom's_rough_share_of_the_motion_along_the_path": 0.9, "atoms_around_the_adatom_A": "Ru 0.00 0.00 0.00; Ag 1.57 0.23 -2.09; Ag -1.57 0.23 -2.09; Ag 0.00 -2.21 -1.86; Ag 0.00 2.62 -1.87; Ag 2.90 -2.29 -1.97; Ag -2.90 -2.29 -1.97"}, "other site 1": {"energy_over_the_lowest_site_eV": 0.014, "place": "an hcp hollow (above an atom of the second layer)", "nearest_neighbours_A": "3 Ag at 2.68", "height_over_the_clean_slab's_outermost_atom_A": 2.01, "most_displaced_atom_of_the_slab": "Ag, by 0.07 Å", "adatom's_Bader_charge_e": 0.17, "adatom's_Hirshfeld_moment_muB": 2.88, "cell's_moment_muB": 2.91, "change_in_the_work_function_eV": -0.36, "atoms_around_the_adatom_A": "Ru 0.00 0.00 0.00; Ag -1.49 0.87 -2.05; Ag 0.01 -1.73 -2.05; Ag 1.50 0.86 -2.05; Ag -2.87 -1.66 -1.99; Ag 0.00 3.32 -1.99; Ag 2.88 -1.66 -1.99"}}, "clean_surface": {"work_function_eV": {"r²SCAN+rVV10": 4.53, "PBEsol": 4.61, "RPBE": 4.25}, "top_layer's_d_band_centre_from_the_Fermi_level_eV": {"r²SCAN+rVV10": {"Ag": -4.45}}}, "free_atom": {"moment_muB": {"r²SCAN+rVV10": 4.0, "PBEsol": 4.0, "RPBE": 4.0}}, "run_times": ["r²SCAN+rVV10 relaxation of a bulk metal in the DFT code (1 atoms): 8 s on 8 vCPUs (AMD EPYC).", "r²SCAN+rVV10 relaxation of a clean slab (64 atoms): 305 s on 16 vCPUs (AMD EPYC).", "search for sites and paths on the learned potential PET-MAD-S v1.6.0 (65 atoms): 251 s on 8 vCPUs (Intel Xeon).", "r²SCAN+rVV10 single points that steer the search in the DFT code, 3 runs (65 atoms): 128 to 208 s each on 16 vCPUs (AMD EPYC).", "search for sites and paths on the learned potential PET-OMat-S v1.0.0, corrected to the DFT points so far, 3 runs (65 atoms): 109 to 156 s each on 8 vCPUs (AMD EPYC, Intel Xeon).", "r²SCAN+rVV10 points that settle a minimum, and its search for lower states, in the DFT code, 2 runs (65 atoms): 310 to 400 s each on 16 vCPUs (AMD EPYC).", "r²SCAN+rVV10 points that settle a saddle, and its search for lower states, in the DFT code (65 atoms): 432 s on 16 vCPUs (AMD EPYC).", "r²SCAN+rVV10 single point of a clean slab, with the search for lower states, in the DFT code (64 atoms): 282 s on 16 vCPUs (AMD EPYC).", "r²SCAN+rVV10 states of a free atom in the DFT code (1 atoms): 40 s on 8 vCPUs (AMD EPYC).", "r²SCAN+rVV10 single points for the adatom's vibrations in the DFT code, 2 runs (65 atoms): 510 to 540 s each on 16 vCPUs (AMD EPYC).", "PBEsol relaxation of a bulk metal in the DFT code (1 atoms): 8 s on 8 vCPUs (AMD EPYC).", "PBEsol relaxation of a clean slab, 2 runs (64 atoms): 17 to 150 s each on 16 vCPUs (AMD EPYC).", "PBEsol single point of a clean slab, with the search for lower states, in the DFT code (64 atoms): 175 s on 16 vCPUs (AMD EPYC).", "PBEsol states of a free atom in the DFT code (1 atoms): 14 s on 8 vCPUs (AMD EPYC).", "PBEsol points that settle a minimum, and its search for lower states, in the DFT code, 2 runs (65 atoms): 202 to 279 s each on 16 vCPUs (AMD EPYC).", "PBEsol points that settle a saddle, and its search for lower states, in the DFT code (65 atoms): 327 s on 16 vCPUs (AMD EPYC).", "RPBE relaxation of a bulk metal in the DFT code (1 atoms): 8 s on 8 vCPUs (AMD EPYC).", "RPBE relaxation of a clean slab, 2 runs (64 atoms): 17 to 169 s each on 16 vCPUs (AMD EPYC).", "RPBE single point of a clean slab, with the search for lower states, in the DFT code (64 atoms): 179 s on 16 vCPUs (AMD EPYC).", "RPBE states of a free atom in the DFT code (1 atoms): 16 s on 8 vCPUs (AMD EPYC).", "RPBE points that settle a minimum, and its search for lower states, in the DFT code, 2 runs (65 atoms): 316 to 390 s each on 16 vCPUs (AMD EPYC).", "RPBE points that settle a saddle, and its search for lower states, in the DFT code (65 atoms): 464 s on 16 vCPUs (AMD EPYC)."]}